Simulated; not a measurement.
{"formula": "Ba2LaBiO6", "space_group": "I4/m", "property": "orbital make-up of the electronic states", "method": {"name": "r²SCAN, with Löwdin's projections of the states", "program": "our DFT code", "known_error": "In our tests on 61 crystals, our DFT code and VASP agreed within 0.05 eV on a centre and 1 point on a share nine times in ten, but another choice of orbitals often changes a share by 10 to 60% of itself, and typically moves a centre by 0.1 eV, or by 0.3 for an early metal's d and 0.7 for a metal's p."}, "notes": ["Our DFT code projects the states on free atoms' orbitals, made orthogonal by Löwdin's method, and our own script averages over energy, so counts and shares are approximate.", "A shell's centre is the mean energy of the middle 80% of its filled states, over all its element's atoms, and its marks are the means around their 10% and 90% points. Its count includes its share of the bonds, so a formally empty shell has one too.", "What a shell has below the lowest energy that is counted, as in the 2s bands of N, O and F, is left out, so its count can be short.", "Energies are from the valence-band top, and states are counted down to −12 eV, or −17 for Ba 5p and Bi 6s. A shell may have gaps between its marks, so its centre is a mean and needn't be a level. Weight in a distant band can pull a mark far out, and the centre too.", "The shares of the highest filled and the lowest empty state are means over any states that are degenerate with them. Those within 0.3 eV can differ, since a flatter band nearby can outweigh that state.", "The rest of the states lies in shells that aren't named, such as most elements' outer s, or in no orbital, as between the atoms. Most metals' empty p shells aren't projected on, so their neighbours' counts and shares take in part of that weight.", "The empty d shell of Ba is projected on for the shares, and not for the counts.", "The d shells of Ba and La are wide enough to take in part of the neighbours' states, so their weight in the filled states can be too high.", "The f shell of La is empty in the free atom, so its count is mixed in from other states, and its weight in the filled states depends much on the projection.", "These states are calculated without spin–orbit coupling, which would split Ba 5p and Bi 6p.", "The remaining notes are on the crystal's structure and ground state.", "The gap in r²SCAN is typically 20 to 30% too narrow, by our tests."], "values": {"filled_shells": {"Ba 5p": {"electrons_per_atom": 5.9, "centre_eV": -10.75, "lower_mark_eV": -10.9, "upper_mark_eV": -10.5}, "La 5d": {"electrons_per_atom": 1.4, "centre_eV": -1.98, "lower_mark_eV": -5.9, "upper_mark_eV": -0.9}, "La 4f": {"electrons_per_atom": 0.3, "centre_eV": -1.0, "lower_mark_eV": -3.2, "upper_mark_eV": -0.3}, "Bi 6s": {"electrons_per_atom": 1.0, "centre_eV": -7.82, "lower_mark_eV": -10.1, "upper_mark_eV": -7.6}, "Bi 6p": {"electrons_per_atom": 1.1, "centre_eV": -3.27, "lower_mark_eV": -3.7, "upper_mark_eV": -2.6}, "O 2p": {"electrons_per_atom": 5.0, "centre_eV": -1.25, "lower_mark_eV": -3.3, "upper_mark_eV": -0.3}}, "shares_within_0.3_eV_of_the_valence_band_top_percent": {"O 2p": 92, "Ba 5d": 2, "La 4f": 1, "the rest": 5}, "shares_within_0.3_eV_of_the_conduction_band_bottom_percent": {"O 2p": 42, "Bi 6s": 31, "La 5d": 15, "Ba 5d": 2, "La 4f": 1, "the rest": 8}, "shares_of_the_highest_filled_state_percent": {"O 2p": 90, "La 4f": 2, "Ba 5d": 1, "the rest": 7}, "shares_of_the_lowest_empty_state_percent": {"O 2p": 40, "Bi 6s": 32, "La 5d": 18, "Ba 5d": 2, "the rest": 8}}, "structure": {"cell": {"a": 6.188, "c": 8.9}, "sites": [["Ba", "4d", 0, 0.5, 0.25], ["La", "2a", 0, 0, 0], ["Bi", "2b", 0, 0, 0.5], ["O", "4e", 0, 0, 0.2633], ["O", "8h", 0.2104, 0.3202, 0]], "relaxed_in": "r²SCAN", "starting_structure": "a calculated one from the Open Quantum Materials Database"}, "ground_state": {"method": "r²SCAN", "program": "our DFT code", "energy_above_hull_meV_per_atom": 0, "magnetic_order": "none"}, "notes_on_the_results": {"notes": ["The highest energy at which Ba 5p holds most of the states is −10.50 eV, and the next band begins 2.30 eV above that."]}, "run_times": {"this_property": ["Our DFT code, r²SCAN single point with density of states, 2 runs (10 atoms, 6×6×6 k-mesh, 13×13×13 k-mesh for the density of states): 19 to 21 s each on 16 vCPUs (AMD EPYC).", "Of these, the runs added for the analysis of the shells (methods run: r²SCAN) used 5.1 vCPU-minutes.", "Of these, the runs added for the analysis of the band edges (methods run: r²SCAN) used 5.6 vCPU-minutes.", "A calculation may also rest on runs that weren't added for it."]}}